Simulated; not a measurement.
{"formula": "Pb2ZrTiO6", "space_group": "I4mm", "property": "band gap", "method": {"name": "HSE06, without phonons or spin–orbit coupling, but for the values that name the coupling", "program": "dft", "known_error": "In our tests on 25 oxides of early transition metals to which it gave 2 to 4 eV, HSE06 missed the measured gap, mostly an edge of absorption, by 0.4 eV on average, and was usually too wide."}, "notes": ["The change that spin–orbit coupling makes to the gap is from HSE06 made self-consistent with it.", "Coordinates of k are in the reciprocal axes of the conventional cell."], "caution": "The crystal's structure or ground state is in some doubt; see the notes after the results.", "structure": {"cell": {"a": 5.679, "c": 8.428}, "sites": [["Pb", "4b", 0, 0.5, 0], ["Zr", "2a", 0, 0, 0.2235], ["Ti", "2a", 0, 0, 0.7208], ["O", "2a", 0, 0, 0.4527], ["O", "2a", 0, 0, 0.9351], ["O", "8c", 0.2427, 0.2427, 0.6829]], "relaxed_in": "r²SCAN", "starting_structure": "an ordered model of a disordered alloy, made by putting other elements into a structure from the Materials Project or the Crystallography Open Database and relaxing it with the learned potential PET-OMat"}, "values": {"band_gap_eV": 3.4, "gap_type": "indirect", "valence_top_at": "zone-boundary point k = (0.5, 0.5, 0)", "conduction_bottom_at": "zone-boundary point k = (0, 0, 1)", "least_direct_gap_eV": 3.87, "least_direct_gap_at": "zone-boundary point k = (0, 0, 1)", "band_gap_with_spin_orbit_eV": 3.12, "least_direct_gap_with_spin_orbit_eV": 3.59}, "ground_state": {"method": "r²SCAN", "program": "dft", "energy_above_hull_meV_per_atom": 31, "band_gap_eV": 2.61, "band_gap_with_spin_orbit_eV": 2.55, "magnetic_order": "none"}, "notes_on_the_results": {"notes": ["The remaining notes are on the crystal's structure and ground state.", "Another structure of this formula, one from the Materials Project in space group P4mm, lies 10 meV per atom below the crystal."]}, "run_times": {"this_property": ["HSE06 single point with band energies, 2 runs (10 atoms): 10 s (3×3×3 k-mesh, bands at 2 k-points) and 25 s (75 k-points, bands at 5 k-points) on 16 vCPUs (AMD EPYC).", "HSE06+SOC single point with band energies (10 atoms, 3×3×3 k-mesh, bands at 2 k-points): 42 s on 16 vCPUs (AMD EPYC).", "Together these used 21 vCPU-minutes."]}}